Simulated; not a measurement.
{"formula": "Ba2(O2)F2", "space_group": "C2/m", "property": "surface energy and band edges", "of": {"face": "(1 1 0)", "termination": "BaF, with O at 0.59 Å beneath it as cut"}, "method": {"name": "r²SCAN on a slab, with HSE06 for the band edges that are marked so", "program": "dft", "known_error": "In our tests on ten faces, ionisation energies were on average 0.4 eV off in HSE06 and 0.8 in r²SCAN, and up to 1.1 and 1.7 too low (MgO), and seven faces' affinities 0.3 and 0.4 eV off on average, and up to 0.9 and 1.2; the surface energy is untested."}, "notes": ["The cut breaks 13.8 Ba–F (2.69 to 2.73 Å) and 6.9 Ba–O (2.75 Å) bonds per nm², for the two new faces together.", "The slab is bare and stoichiometric. A learned potential (PET-OMat) chose its cut and starting positions, from which r²SCAN relaxed it, with its middle held. A reconstruction may have been missed.", "The remaining notes are on the crystal's structure and ground state.", "The gap in r²SCAN is typically 20 to 30% too narrow, by our tests."], "caution": "Some of these results are doubtful; see the notes after them.", "structure": {"cell": {"a": 6.903, "b": 4.712, "c": 6.966, "beta": 93.76}, "sites": [["Ba", "4i", 0.1976, 0, 0.7599], ["O", "4g", 0, 0.342, 0], ["F", "4i", 0.1824, 0, 0.3742]], "relaxed_in": "r²SCAN", "starting_structure": "a calculated one from the Open Quantum Materials Database", "slab": {"atoms": 36, "thickness_A": 23.3, "surface_cell": {"a": 4.18, "b": 6.97, "gamma": 93.1}}}, "values": {"surface_energy_J_per_m2": 0.59, "ionisation_energy_eV": 2.84, "electron_affinity_eV": -0.61, "ionisation_energy_hse06_eV": 3.66, "electron_affinity_hse06_eV": -1.23, "tensile_surface_stress_averaged_over_directions_N_per_m": 0.2, "outer_atoms_move_out_from_slab_middle_A": {"Ba": -0.35, "F": -0.41}}, "ground_state": {"method": "r²SCAN", "program": "dft", "energy_above_hull_meV_per_atom": 43, "magnetic_order": "none"}, "notes_on_the_results": {"notes": ["Relaxing forms new Ba–F bonds of 2.68 Å in place of severed ones.", "It moves F atoms by up to 2.1 Å, so the values are of a face that has rearranged, and may no longer end as it was cut.", "The slab's lowest empty level lies 0.9 eV below the crystal's conduction band. It isn't counted as a state of the face, since it is bound by under 0.7 eV, if at all, and so probably spreads into the vacuum.", "The remaining notes are on the crystal's structure and ground state.", "Another structure of this formula, one from OQMD in space group C2/m too but with its atoms arranged differently, lies 25 meV per atom below the crystal."]}, "run_times": {"this_property": ["The learned potential PET-OMat, first guess at the structure, which DFT may not use (6 atoms): 14 s on 4 vCPUs (AMD EPYC).", "The learned potential PET-OMat, screening and relaxations of candidate slabs, 3 runs (at most 128 atoms): from 51 s (1 face) to 3.0 min (13 faces) on 16 vCPUs (AMD EPYC), summing to 5.1 min.", "r²SCAN relaxation in a fixed cell (12 atoms, 16 k-points, cell with vacuum, 4 steps): 16 s on 4 vCPUs (AMD EPYC).", "r²SCAN relaxation in a fixed cell, 4 runs (cell with vacuum): from 9 s (18 atoms, 16 k-points, 2 steps) to 29 s (30 atoms, 12 k-points, 12 steps) on 16 vCPUs (AMD EPYC), summing to 81 s.", "r²SCAN single point, 7 runs: from 7 s (6 atoms, 100 k-points) to 18 s (24 atoms, 6 k-points, cell with vacuum) on 4 vCPUs (AMD EPYC), summing to 81 s.", "r²SCAN single point, 3 runs (15 k-points, cell with vacuum): from 10 s (24 atoms) to 15 s (36 atoms) on 16 vCPUs (AMD EPYC), summing to 38 s.", "r²SCAN single point with band energies, 2 runs (cell with vacuum): 12 s (18 atoms, 25 k-points, bands at 34 k-points) and 38 s (36 atoms, 15 k-points, bands at 35 k-points) on 16 vCPUs (AMD EPYC).", "r²SCAN single point with band energies, 2 runs (6 atoms, bands at 1 k-point): 6 s (48 k-points) and 6 s (64 k-points) on 4 vCPUs (AMD EPYC).", "HSE06 single point with band energies (6 atoms, 48 k-points, bands at 3 k-points): 8 s on 16 vCPUs (AMD EPYC).", "HSE06 single point, 2 runs (cell with vacuum): 11 s (12 atoms, 9 k-points) and 24 s (24 atoms, 6 k-points) on 16 vCPUs (AMD EPYC).", "Together these used 2.4 vCPU-hours.", "These runs were for 3 cuts of its faces together."]}}